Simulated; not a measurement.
{"formula": "Ba2InSnO6", "space_group": "Fm-3m", "property": "orbital make-up of the electronic states", "method": {"name": "r²SCAN, with Löwdin's projections of the states", "program": "our DFT code", "known_error": "In our tests on 61 crystals, our DFT code and VASP agreed within 0.05 eV on a centre and 1 point on a share nine times in ten, but another choice of orbitals often changes a share by 10 to 60% of itself, and typically moves a centre by 0.1 eV, or by 0.3 for an early metal's d and 0.7 for a metal's p."}, "notes": ["Our DFT code projects the states on free atoms' orbitals, made orthogonal by Löwdin's method, and our own script averages over energy, so counts and shares are approximate.", "A shell's centre is the mean energy of the middle 80% of its filled states, over all its element's atoms, and its marks are the means around their 10% and 90% points. Its count includes its share of the bonds, so a formally empty shell has one too.", "What a shell has below the lowest energy that is counted, as in the 2s bands of N, O and F, is left out, so its count can be short.", "Energies are from the Fermi level, and states are counted down to −12 eV, or −17 for Ba 5p, In 5s and Sn 5s. A shell may have gaps between its marks, so its centre is a mean and needn't be a level. Weight in a distant band can pull a mark far out, and the centre too.", "Densities of states are of both spins, and are converged to about 5%, except beside narrow peaks and in dips. Those at the Fermi level are averaged over about 0.1 eV, so beside a steep edge they take in its tail.", "The rest of the states lies in shells that aren't named, such as most elements' outer s, or in no orbital, as between the atoms. Most metals' empty p shells aren't projected on, so their neighbours' counts and shares take in part of that weight.", "The empty d shell of Ba is projected on for the shares, and not for the counts.", "The d shell of Ba is wide enough to take in part of the neighbours' states, so its weight at the Fermi level can be too high.", "These states are calculated without spin–orbit coupling, which would split Ba 5p, In 5p and Sn 5p.", "The remaining notes are on the crystal's structure and ground state.", "r²SCAN can give a metal moments that are too large, or that the real one lacks, and can choose the wrong order."], "caution": "The crystal's structure or ground state is in some doubt; see the notes after the results.", "values": {"filled_shells": {"Ba 5p": {"electrons_per_atom": 5.9, "centre_eV": -10.33, "lower_mark_eV": -10.5, "upper_mark_eV": -9.7}, "In 5s": {"electrons_per_atom": 0.5, "centre_eV": -5.31, "lower_mark_eV": -11.1, "upper_mark_eV": -2.9}, "In 5p": {"electrons_per_atom": 0.7, "centre_eV": -3.1, "lower_mark_eV": -7.2, "upper_mark_eV": -1.2}, "Sn 5s": {"electrons_per_atom": 0.6, "centre_eV": -6.06, "lower_mark_eV": -7.6, "upper_mark_eV": -4.3}, "Sn 5p": {"electrons_per_atom": 0.9, "centre_eV": -3.39, "lower_mark_eV": -5.6, "upper_mark_eV": -1.6}, "O 2p": {"electrons_per_atom": 5.1, "centre_eV": -1.46, "lower_mark_eV": -4.2, "upper_mark_eV": -0.3}}, "states_at_the_fermi_level_per_eV_per_atom": 0.59, "mean_states_per_eV_per_atom_in_ranges_from_the_fermi_level": {"−1.5 to 0 eV": 1.26, "−0.3 to 0 eV": 0.93, "0 to 0.3 eV": 0.34, "0 to 1.5 eV": 0.068}, "shares_at_the_fermi_level_percent": {"O 2p": 96, "Ba 5d": 1, "the rest": 3}, "states_at_the_fermi_level_per_eV_per_atom_of_its_element": {"Ba 5d": 0.036, "In 5s": 0.0, "In 5p": 0.011, "Sn 5s": 0.0, "Sn 5p": 0.007, "O 2p": 0.95}}, "structure": {"cell": {"a": 8.389}, "sites": [["Ba", "8c", 0.25, 0.25, 0.25], ["In", "4a", 0, 0, 0], ["Sn", "4b", 0.5, 0.5, 0.5], ["O", "24e", 0.2554, 0, 0]], "relaxed_in": "r²SCAN", "starting_structure": "a calculated one from the Alexandria database"}, "ground_state": {"method": "r²SCAN", "program": "our DFT code", "energy_above_hull_meV_per_atom": 64, "magnetic_order": "ferromagnetic"}, "notes_on_the_results": {"notes": ["Within 1.5 eV of the Fermi level the density of states, per eV and atom and averaged over about 0.1 eV, is highest (1.64) at −1.30 eV. It stays above half of that from −1.78 to −0.12 eV, which reaches beyond those 1.5 eV. Within 1.5 eV of the Fermi level it is lowest (0.000) at the upper end of that range.", "The remaining notes are on the crystal's structure and ground state.", "The crystal's carriers and moments are those of holes in its anions' p bands. A functional without exact exchange spreads such holes too far, and so can a hybrid on the same symmetric structure. A real crystal would probably trap them, on single anions or in bonds between two, and not be a magnetic metal."]}, "run_times": {"this_property": ["Our DFT code, r²SCAN single point with density of states, 2 runs (10 atoms, 8×8×8 k-mesh, 14×14×14 k-mesh for the density of states, spin-polarised): 19 to 24 s each on 16 vCPUs (AMD EPYC).", "Of these, the runs added for the analysis of the shells (methods run: r²SCAN) used 5.1 vCPU-minutes.", "Of these, the runs added for the analysis of the Fermi level (methods run: r²SCAN) used 6.4 vCPU-minutes.", "A calculation may also rest on runs that weren't added for it."]}}